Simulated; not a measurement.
{"formula": "Cu2Ta4O11", "space_group": "C2/c", "property": "relaxed structure and formation energy", "method": {"name": "r²SCAN", "program": "dft", "known_error": "On oxides and halides in our tests, it missed measured formation enthalpies by 0.07 eV per atom and volumes by 1% on average. Its competing phases and elements may have used any of our builds. Put on one zero, their energies agreed within 0.13 meV per atom in nine of ten, but about one magnetic run in fifty ended in another state."}, "notes": ["A learned potential took the relaxation's first steps, and DFT finished it. No distortion of lower symmetry was looked for, except any that an order of spins or orbitals brings, so the crystal may be unstable against one.", "The values with spin–orbit coupling rest on a further run, with no atom moved. All the others leave it out.", "The hull is built from a list of measured and predicted phases of these elements, in the same method. Most of those were relaxed by a learned potential and then loosely by DFT, which in a few left the potential's cell as it was.", "In our tests the cohesive energies of 22 transition metals missed by 0.4 eV per atom on average, and a compound carries its elements' errors in proportion.", "A label such as Cu1 counts that element's sites, in the structure's order.", "The formation energy is relative to fcc Cu, bcc Ta and O₂ molecules.", "Our list of phases has no other structure of this formula, so none was compared.", "The relaxed crystal is itself among the listed phases, one from the Materials Project.", "r²SCAN binds monovalent Cu in oxides too weakly against divalent Cu and the metal, by about 0.1 eV for each Cu atom in our test against measurement. So it makes Cu₂O unstable against CuO and Cu, though the real one is stable.", "r²SCAN puts Cu's and Ag's filled d levels too high, so such a compound's gap is typically 0.8 to 1.5 eV too narrow, and can close."], "values": {"formation_energy_eV_per_atom": -2.601, "energy_above_hull_meV_per_atom": 34, "cohesive_energy_eV_per_atom": 6.77, "band_gap_eV": 1.47, "gap_is_direct": false, "least_direct_gap_eV": 1.67, "density_g_per_cm3": 8.18, "volume_Å3_per_atom": 12.26, "magnetic_order": "none", "formation_energy_with_spin_orbit_eV_per_atom": -2.597, "band_gap_with_spin_orbit_eV": 1.42, "least_direct_gap_with_spin_orbit_eV": 1.61, "dimensions_of_bonding": 3, "is_polar": false, "nearest_neighbours_Å": {"Cu–O": 1.86, "Ta–O": 1.91}, "neighbours": {"Cu1 and Cu2": "2 O at 1.86 Å (180° apart) [more O from 2.79 Å]", "Ta1": "6 O (2 at 1.95, 2 at 2.01 and 2 at 2.02 Å) [TaO₆ octahedron]", "Ta2 and Ta3": "7 O (6 at 1.91 to 2.05 and 1 at 2.37 to 2.45 Å) [TaO₇ pentagonal bipyramid]", "O1 and O3": "3 Ta (2 at 1.98 to 2.01 and 1 at 2.37 to 2.45 Å, the nearest two 154 to 157° apart)", "O2 and O5": "1 Cu at 1.86 Å and 2 Ta at 2.00 to 2.05 Å", "O4": "3 Ta (1 at 2.01, 1 at 2.02 and 1 at 2.03 Å)", "O6": "2 Ta at 1.91 and 1.95 Å (141° apart)"}, "shortest_distances_of_other_pairs_Å": {"Cu–Cu": 3.1, "Cu–Ta": 3.12, "Ta–Ta": 3.43}, "lowest_mixture_of_other_formulas": [{"formula": "Ta2O5", "space_group": "C2/c", "share_of_atoms": 0.824, "formation_energy_eV_per_atom": -3.09, "structure_is_by_analogy": true}, {"formula": "CuO", "space_group": "C2/c", "share_of_atoms": 0.118, "formation_energy_eV_per_atom": -0.771, "structure_is_from": "the Materials Project"}, {"formula": "Cu", "share_of_atoms": 0.059}], "energy_above_that_mixture_meV_per_atom": 34}, "structure": {"cell": {"a": 10.814, "b": 6.196, "c": 12.961, "beta": 106.21}, "sites": [["Cu", "4a", 0, 0, 0], ["Cu", "4b", 0, 0.5, 0], ["Ta", "4c", 0.25, 0.25, 0], ["Ta", "4e", 0, 0.6013, 0.25], ["Ta", "8f", 0.1814, 0.0568, 0.2515], ["O", "4e", 0, -0.0155, 0.25], ["O", "8f", 0.0813, 0.3669, 0.9078], ["O", "8f", 0.1228, 0.3603, 0.2502], ["O", "8f", 0.1571, 0.2638, 0.7225], ["O", "8f", 0.159, 0.0835, 0.09], ["O", "8f", 0.2351, 0.008, 0.9014]], "relaxed_in": "r²SCAN", "before_relaxation": {"source": "a calculated one from the Materials Project", "space_group": "C2/c", "cell": {"a": 10.835, "b": 6.302, "c": 13.08, "beta": 105.78}, "sites": [["Cu", "4a", 0, 0, 0], ["Cu", "4b", 0, 0.5, 0], ["Ta", "4c", 0.25, 0.25, 0], ["Ta", "4e", 0, 0.6048, 0.25], ["Ta", "8f", 0.1823, 0.064, 0.2528], ["O", "4e", 0, 0.002, 0.25], ["O", "8f", 0.0807, 0.3643, 0.9076], ["O", "8f", 0.125, 0.3699, 0.2516], ["O", "8f", 0.1566, 0.2551, 0.7229], ["O", "8f", 0.1576, 0.0891, 0.0911], ["O", "8f", 0.234, 0.0076, 0.9018]]}}, "notes_on_the_results": {"notes": ["Through its 6 O, Ta1 shares corners with 6 Ta (Ta–O–Ta 134 to 141°). Through their 7 O, Ta2 and Ta3 each share edges with 4 Ta, and corners with 4 Ta. That count leaves out Cu.", "No moments survive from a start with parallel spins.", "The band gap is indirect, from Γ to the zone-boundary point k = (1, 0, 0). The least direct gap lies at the zone-boundary point k = (1, 0, 0). Here k is in the reciprocal axes of the conventional cell."]}, "run_times": {"relaxation_and_ground_state": ["The learned potential PET-MAD, first guess at the structure, which DFT may not use (34 atoms): 11 s on 4 vCPUs (Intel Xeon).", "r²SCAN single point (34 atoms, 30 k-points, spin-polarised): 13 s on 16 vCPUs (Intel Xeon 6975P-C).", "r²SCAN single point, 2 runs (34 atoms): 13 s (15 k-points) and 1.7 min (100 k-points) on 4 vCPUs (Intel Xeon).", "r²SCAN relaxation (34 atoms, 30 k-points, 7 steps): 81 s on 4 vCPUs (Intel Xeon Platinum 8488C).", "r²SCAN single point with band energies (34 atoms, 30 k-points, bands at 64 k-points): 3 s on one H100 GPU.", "r²SCAN single point with band energies (34 atoms, 30 k-points, bands at 10 k-points): 24 s on 4 vCPUs (Intel Xeon Platinum 8488C).", "r²SCAN+SOC single point with band energies (34 atoms, 15 k-points, bands at 10 k-points): 20 s on 16 vCPUs (AMD EPYC).", "Together these used 24 vCPU-minutes and 3 s of an H100."]}}